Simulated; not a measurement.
{"formula": "La2Pd2Cu3", "space_group": "C2/m", "property": "electric field gradients and quadrupole couplings", "method": {"name": "r²SCAN", "program": "our DFT code", "known_error": "In our tests on 74 crystals, 83 quadrupole couplings of various elements lay typically 10% from the measured ones, and within 25% four times in five, though small ones can be far off."}, "notes": ["The gradients are for atoms at rest. Vzz is the tensor's principal value of largest size. A coupling is the size of eQVzz/h, for the isotope's tabulated quadrupole moment Q (Stone, IAEA, INDC(NDS)-0833, 2021). A site's number counts its element's sites in the structure's order.", "The gradient at Pd is what is left of large parts that cancel. In our repeats of gradients over 0.3 × 10²¹ V/m² that passed our other checks, our DFT code's and VASP's sizes differed by over a quarter at 3 of 36 sites of Pd and 12 of 55 of Pt."], "caution": "Some of these results are doubtful; see the notes after them.", "values": {"sites": {"La": {"Vzz_1e21_V_per_m2": -7.13, "asymmetry": 0.19, "isotope": "139La", "quadrupole_coupling_size_MHz": 35.5, "highest_NQR_line_MHz": 7.59}, "Pd": {"Vzz_1e21_V_per_m2": 12.3, "asymmetry": 0.27, "isotope": "105Pd", "quadrupole_coupling_size_MHz": 197, "highest_NQR_line_MHz": 58.2}, "Cu1": {"Vzz_1e21_V_per_m2": 5.6, "asymmetry": 0.08, "Vzz_axis": "at 70° to its shortest bond (to Cu)", "isotope": "63Cu", "quadrupole_coupling_size_MHz": 29.8, "highest_NQR_line_MHz": 14.9}, "Cu2": {"Vzz_1e21_V_per_m2": 6.01, "asymmetry": 0.42, "Vzz_axis": "at 76° to its shortest bond (to Cu)", "isotope": "63Cu", "quadrupole_coupling_size_MHz": 32.0, "highest_NQR_line_MHz": 16.4}}}, "structure": {"cell": {"a": 10.287, "b": 4.314, "c": 6.574, "beta": 104.93}, "sites": [["La", "4i", 0.3364, 0, 0.2723], ["Pd", "4i", 0.3859, 0, 0.809], ["Cu", "2a", 0, 0, 0], ["Cu", "4i", 0.0674, 0, 0.3791]], "relaxed_in": "r²SCAN", "starting_structure": "a calculated one from the Alexandria database"}, "ground_state": {"method": "r²SCAN", "program": "our DFT code", "energy_above_hull_meV_per_atom": 52, "magnetic_order": "none"}, "notes_on_the_results": {"notes": ["By Löwdin's projections, Cu1's d orbitals hold 9.77 electrons, and dxy + dx²−y² − (dxz + dyz)/2 − dz² is −0.02, with z along the axis of Vzz; Cu2's d orbitals hold 9.73 electrons, and dxy + dx²−y² − (dxz + dyz)/2 − dz² is −0.01, with z along the axis of Vzz. These counts move charge from anions to cations, so they compare only between sites with like neighbours, and to about 0.03 electron. A positive imbalance makes Vzz more positive, but uneven p orbitals, which aren't counted, often outweigh it.", "At La and Pd, a coarser mesh of k-points may change the gradient by up to a quarter, or by 0.04 × 10²¹ V/m² where it is small."]}, "run_times": {"this_property": ["Our DFT code, r²SCAN single point with electric field gradients, 2 runs (7 atoms): 29 s (1,536 k-points) and 50 s (3,072 k-points) on 16 vCPUs (AMD EPYC).", "Our DFT code, r²SCAN single point (7 atoms, 672 k-points): 20 s on 16 vCPUs (AMD EPYC).", "Together these used 26 vCPU-minutes."]}}